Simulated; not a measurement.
{"property": "XPS core-level shifts at a defect", "host": "zircon, ZrSiO₄", "formula": "ZrSiO4", "space_group": "I4_1/amd", "defect": "a vacancy of O next to a vacancy of O", "symbol": "v_O–v_O(0)", "charge": 0, "series": ["Core-level shifts of the host's atoms around native defects in zircon, ZrSiO₄"], "method": "Every value is calculated by DFT, and not measured, in the plane-wave PAW program VASP 6.6.1. The cell has 180 sites, on a lattice from r²SCAN in our DFT code, with one mean-value k-point, a cutoff of 410 eV and the PAW files O, Si_GW and Zr_sv. The start is the lowest state of this charge in an earlier search of many sites, shapes and spins, in r²SCAN and HSE06. Its relaxation is in the meta-GGA r²SCAN, as a closed shell. That state's bonds, charges and core levels are used to choose at most three atoms, within 5.5 Å of the defect. On that structure, r²SCAN, the screened hybrid HSE06 and the GGA PBEsol give each one's binding energy as the difference of two total energies (ΔSCF), without and with a whole core hole. Its electron leaves the cell, the valence electrons relax, and the atoms and the other core electrons are held. The hole has no spin, and there is no spin–orbit coupling. Such an energy holds a constant of the PAW file, so only its shift is given, from a reference in the same supercell. Our own code aligns each cell with the perfect one by its far atoms' core levels, and takes out the potential of a charged defect's images, as Kumagai and Oba's point charges (Phys. Rev. B 89, 195205) in the crystal's calculated static permittivity. Bader charges are from critic2, with the smooth valence density summed in the whole density's basins, so they can differ from all-electron ones. The warm-ups start from neutral atoms' density, which in a charged cell draws a harmless warning from VASP's mixer (BRMIX).", "definitions": "A positive shift is to a higher binding energy. It's that between two peaks of one sample, with one Fermi level, in the limit of few defects. A defect that moves the Fermi level also moves all the peaks together, which isn't counted. A charged defect's own potential is counted, with no screening by free carriers or by a nearby defect of the other sign. The initial-state part is from the Kohn–Sham core level in the ground state, and the screening part is the rest, which is negative where the electrons screen the hole better than at the reference. The final state is the one that an SCF with a closed shell reached, and there are no satellites, widths or intensities. Few atoms lie beside a dilute defect, so a shift doesn't show that its peak could be seen. A small v is a vacancy.", "lab_check": "This method missed its lab check, whose mark was a mean miss of 25%. On 36 shifts of a host's atom with one or two known bonds changed, r²SCAN's mean miss was 0.63 eV, or 56% of the measured shifts' mean size (59% in HSE06 and 52% in PBEsol). Of the 34 that were measured at 0.3 eV or more, it gave 33 the right sign and 1 almost no shift, but it gave the smaller shift of Si–H in silicon the wrong sign. All are lines of O, C, Si, Ge or As, so no metal's line was checked, and none was measured at a lone defect in a bulk crystal. They are of the same bond at a surface, at an interface or in a film, where its strain, screening and charge differ. Our shift was too large in 13 of the 14 where our defect was charged (mostly O–H), and too small in 15 of the 22 where it was neutral. On 6 shifts between two forms of a guest, mostly in heavily doped or implanted samples, r²SCAN's mean miss was 2.55 eV (89%), with every sign right. Most of that miss is from two shifts in SiO₂ between forms of opposite charge, which it made about 2.5 times too large.", "known_error": "In our tests in r²SCAN, a cell about twice as large moved 35 shifts at 16 charged defects by a mean 0.02 eV (1.5% of their mean size) and at most 0.08, and 12 shifts at 6 neutral ones by a mean 0.04 eV (6%) and at most 0.15, at a deep defect in silicon. A cutoff of 600 eV with harder PAW files for the light elements moved 20 shifts by a mean 0.01 eV (0.7%). Like atoms' core levels in the perfect cells differ by up to 0.04 eV, and mostly by under 0.01, so a shift of under 0.1 eV means little. Searching 61 defects again, with three times the random moves, found a lower state at 7 of their 183 stable charges (4%).", "notes": ["Any electrons in the empty site are counted in its neighbours' Bader charges, and can be shared out unevenly among like atoms, so only their sum is reliable.", "In our tests on a few gas molecules, the frozen core of this PAW file for Si made Si 2p shifts about 10% larger than all-electron ΔSCF's in PySCF with bonds to F or Cl, and about 20% with bonds to O."], "lines": [{"line": "Si 2p", "atom": "Si1", "which": "the Si whose bonds the defect changes most, or one of several such, which is on or near a site of its own, 1.5 Å from the nearest part of the defect", "neighbours_in_r²SCAN": "2 O at 1.69 Å", "Bader_charge_in_r²SCAN_e": 0.93, "against": "the line of Si in the perfect crystal", "shift_eV": {"r²SCAN": -1.91, "HSE06": -1.84, "PBEsol": -1.59}, "agreement_between_methods": "The three methods agree on the sign. They span 0.32 eV, or 18% of their mean size.", "parts_in_r²SCAN_eV": {"initial_state": -0.76, "screening": -1.15}, "alignment_and_images_included_in_r²SCAN_eV": -0.07, "reference_sites_in_r²SCAN": [{"neighbours": "4 O at 1.62 Å", "Bader_charge_e": 3.19}]}, {"line": "O 1s", "atom": "O5", "which": "of the O at and around the defect, the one with the largest initial-state shift, which is on or near a site of its own, 2.4 Å from the nearest part of the defect", "neighbours_in_r²SCAN": "1 Si at 1.64 Å and 2 Zr at 2.14 to 2.21 Å", "Bader_charge_in_r²SCAN_e": -1.5, "against": "the line of O in the perfect crystal", "shift_eV": {"r²SCAN": 0.11, "HSE06": 0.11, "PBEsol": 0.11}, "agreement_between_methods": "The three methods agree on the sign. They span 0.00 eV, or 0% of their mean size.", "parts_in_r²SCAN_eV": {"initial_state": 0.24, "screening": -0.13}, "alignment_and_images_included_in_r²SCAN_eV": -0.07, "reference_sites_in_r²SCAN": [{"neighbours": "1 Si at 1.62 Å and 2 Zr at 2.13 to 2.28 Å", "Bader_charge_e": -1.48}]}, {"line": "Zr 3d", "atom": "Zr4", "which": "the Zr whose bonds the defect changes most, or one of several such, which is on or near a site of its own, 2.2 Å from the nearest part of the defect", "neighbours_in_r²SCAN": "6 O at 2.12 to 2.32 Å", "Bader_charge_in_r²SCAN_e": 2.44, "against": "the line of Zr in the perfect crystal", "shift_eV": {"r²SCAN": -1.51, "HSE06": -1.7, "PBEsol": -1.35}, "agreement_between_methods": "The three methods agree on the sign. They span 0.35 eV, or 23% of their mean size.", "parts_in_r²SCAN_eV": {"initial_state": -0.73, "screening": -0.78}, "alignment_and_images_included_in_r²SCAN_eV": -0.07, "reference_sites_in_r²SCAN": [{"neighbours": "8 O at 2.13 to 2.28 Å", "Bader_charge_e": 2.75}]}], "structure_in_r²SCAN": {"shape": "A 3-fold site of O is empty. A 3-fold site of O is empty. The two empty sites are 2.44 Å apart.", "largest_force_eV_per_Å": 0.02, "triplet_above_the_closed_shell_at_this_structure_and_k_point_eV": 1.89, "nearest_and_most_shifted_atoms": {"columns": "atom, x, y and z (Å from the defect's middle), Bader charge (e), and initial-state shift (eV; O 1s, Si 2p and Zr 3d) from its own site in the perfect crystal, or for one of the defect's own atoms from its reference", "rows": ["Si1 0.000 -0.001 0.901 +0.93 -0.76", "Zr2 -0.001 3.330 -0.426 +2.60 -0.07", "Zr3 0.002 -3.330 -0.426 +2.60 -0.07", "Zr4 0.000 0.000 -1.874 +2.44 -0.73", "O5 -0.002 2.102 -2.264 -1.50 +0.24", "O6 0.003 -2.102 -2.264 -1.50 +0.24", "O7 1.211 0.001 2.080 -1.47 -0.15", "O8 -1.211 -0.001 2.081 -1.47 -0.15", "O9 -1.216 3.280 1.479 -1.49 +0.07", "O10 1.216 -3.280 1.479 -1.49 +0.07", "O11 -1.216 -3.280 1.480 -1.49 +0.07", "O12 1.217 3.280 1.480 -1.49 +0.07", "O13 -2.081 -0.001 -1.463 -1.50 +0.04", "O14 2.081 0.002 -1.463 -1.50 +0.04", "O15 -2.095 3.300 -0.846 -1.49 +0.02", "O16 2.096 -3.300 -0.846 -1.49 +0.02", "Si17 -0.004 3.294 -3.392 +3.18 +0.12", "Si18 0.004 -3.295 -3.393 +3.18 +0.12"]}, "primitive_cell_Å": ["3.3114 3.3114 2.9940", "-3.3114 -3.3114 2.9940", "3.3114 -3.3114 -2.9940"], "supercell_matrix": [[-3, -2, -2], [2, 0, -1], [0, -1, 2]], "nearest_image_Å": 13.8}, "run_times": ["r²SCAN relaxation in VASP, with core levels and a triplet's single point (178 atoms): 1,106 s on 16 vCPUs (AMD EPYC).", "r²SCAN relaxation of the perfect cell in VASP, with core levels (180 atoms): 726 s on 16 vCPUs (AMD EPYC).", "r²SCAN single point in VASP, and its Bader charges in critic2, 2 runs (178 to 180 atoms): 317 to 477 s each on 16 vCPUs (AMD EPYC, Intel Xeon).", "r²SCAN single points without a core hole and with each, in VASP, from a semilocal warm-up, 4 runs (178 to 180 atoms): 454 to 2,082 s each on 16 vCPUs (AMD EPYC).", "HSE06 single point without a core hole, in VASP, from a semilocal warm-up, 2 runs (178 to 180 atoms): 1,585 to 1,753 s each on 16 vCPUs (AMD EPYC).", "HSE06 single point with a core hole, in VASP, from a semilocal warm-up, 6 runs (178 to 180 atoms): 1,210 to 2,190 s each on 16 vCPUs (AMD EPYC).", "PBEsol single points without a core hole and with each, in VASP, from a semilocal warm-up, 4 runs (178 to 180 atoms): 409 to 832 s each on 16 vCPUs (AMD EPYC).", "PBEsol single point without a core hole, in VASP, from a semilocal warm-up (180 atoms): 254 s on 16 vCPUs (AMD EPYC)."]}